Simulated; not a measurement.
{"what": "The passage of one P atom through monolayer h-BN with a single B vacancy.", "series": ["Non-metal atoms through monolayer h-BN with a single B vacancy (the atom changes)", "P atoms through openings in monolayer h-BN (the opening changes)"], "method": "Plane-wave PAW DFT in VASP 6.6.1, with Gaussian smearing of 0.01 eV, and a correction of the energy for the cell's dipole. Structures, and every value that names no other method, are from r²SCAN+rVV10 on Γ alone, at its own lattice constant. Structures, paths and vibrations are on quicker settings (450 eV, coarser grids and softer datasets), and the values under energies are single points at 500 eV. At each minimum and top the next lower total moment was tried too. So was the next higher, if the free guest and the empty sheet have that much, if moments were opposed, or if the gap for turning a spin was under 1.2 eV. Where a low-lying state had two or more unpaired electrons on separate atoms, one start with those opposed was tried as well. The values of HSE06+D3(BJ), rev-vdW-DF2, RPBE+D3(0) are single points at those structures, from r²SCAN+rVV10's lowest spin state and any of another total within 0.4 eV, and not their own minima or saddles. D3 is added by the library dftd3, with no three-body term. The periodic cell is neutral, with one guest, and the sheet free-standing, with no substrate or field. Spin is collinear, with no spin–orbit coupling. Energies are static, with no zero-point or thermal terms, except where they say so.", "search": "The learned potential PET-MAD-S 1.6 proposed the structures: it dropped the atom on up to ten spots of each face (or of one, where they're alike) and put it at 16 random places in the sheet, all within 2.3 Å of the defect's middle, and relaxed 10 ways through, of which 1 had its minima relaxed in DFT. The minima and tops given here were then relaxed in r²SCAN+rVV10, with every atom free and the cell fixed, by our own optimiser. A hop's images were roughly relaxed across it, each with a spring to its proposed place, and its saddle was then converged with no spring. A saddle's order was tested only in the guest's own vibrations. The atom was also dropped into the widest channel in r²SCAN+rVV10 itself, and straight over the potential's best landing if that lay within the sheet and no other drop had reached it. The path is the lowest over all those hops, which may be joined through copies by symmetry. Hops that looked far lower than the highest weren't climbed. No path was tried on which the atom stays behind in place of one of the sheet's, or carries one away, so a lower route may exist.", "lab_check": "This kind missed its only measured barrier: r²SCAN+rVV10 gives 4.2 eV for H through flat graphene, four times the 1.0 eV that one lab infers for it (Sun et al., arXiv:1912.09220), perhaps of another process. H's binding to graphene is within 3% of a value inferred from its lifetime on graphite, and Si's bond in graphene's vacancy within 4% of its imaged length. Six of seven observed sites or moments are right. The exception is H on h-BN, which is seen on B in a thin film, and here rests unbonded. Nothing is checked for the chalcogenides, or for a barrier at a defect.", "known_errors": "The search can miss a lower path or minimum. Two random cases that were searched again, harder and from another seed, gave the same within 1 meV, which is too few to say how often. The cell's size is still untested for atoms. The other functionals are at the main one's lattice constant, so part of their spread is strain. In graphene and h-BN, RPBE gains about 0.8 eV for each Å by which the sheet's bonds lengthen in all, which can be most of a low barrier, and rev-vdW-DF2 a third of that. ", "definitions": "A minimum counts if the guest has pulled none of the sheet's atoms from its place and lies within 3.1 Å of the defect's axis, or else only where no other was found. A landing is the lowest such one that an atom dropped from that side relaxed into, which can lie within the sheet, or any lower one on the paths at over 0.5 Å from the middle on that side, if the way from there has the same top. A barrier is the path's top over that landing, so it leaves out the energy to get away again afterwards. The binding energy is the free atom's and the empty sheet's, less that of the deepest minimum that counts, which needn't lie on the path. A height is over the sheet's middle plane, as that lies about the atom. ", "empty_sheet": {"cell": "N36B35", "lattice_constant_A": 2.498, "faces_are_alike": true, "widest_straight_channel_radius_to_the_nuclei_A": 1.55, "buckling_A": 0.58, "cell_moment_muB": {"r²SCAN+rVV10": 1.0, "HSE06+D3(BJ)": 1.0, "rev-vdW-DF2": 1.0, "RPBE+D3(0)": 1.0}, "largest_opposed_moments_in_the_atoms'_spheres_muB": {"r²SCAN+rVV10": [0.61, -0.55], "HSE06+D3(BJ)": [0.62, -0.57], "rev-vdW-DF2": [0.52, -0.38], "RPBE+D3(0)": [0.53, -0.42]}, "gap_between_the_cells_levels_at_Γ_eV": {"r²SCAN+rVV10": 1.27, "HSE06+D3(BJ)": 2.17}, "about": "It was relaxed from the lowest form that an earlier search, in our DFT code, had found from starts near the plain cut. One whose atoms have hopped to other sites could be lower.", "largest_move_as_the_opening_relaxed_A": 0.33}, "free_atom_moment_muB": {"r²SCAN+rVV10": 3.0, "HSE06+D3(BJ)": 3.0, "rev-vdW-DF2": 3.0, "RPBE+D3(0)": 3.0}, "outcome": "In r²SCAN+rVV10 the top lies 6.3 eV under the free atom, so the barrier and any rate are only those of moving between two bound sites, and not of getting free. In r²SCAN+rVV10 the opening holds the atom 10.4 eV more tightly than the perfect sheet's face does, so getting away costs more than passing.", "energies": {"barrier_from_above_eV": {"r²SCAN+rVV10": 4.25, "HSE06+D3(BJ)": 4.29, "rev-vdW-DF2": 4.29, "RPBE+D3(0)": 4.38}, "binding_energy_eV": {"r²SCAN+rVV10": 10.57, "HSE06+D3(BJ)": 11.06, "rev-vdW-DF2": 10.77, "RPBE+D3(0)": 10.15}, "top_over_the_free_atom_eV": {"r²SCAN+rVV10": -6.31, "HSE06+D3(BJ)": -6.77, "rev-vdW-DF2": -6.48, "RPBE+D3(0)": -5.76}, "deepest_minimum_over_an_adatom_on_the_perfect_sheet_eV": {"r²SCAN+rVV10": -10.43, "HSE06+D3(BJ)": -10.89, "rev-vdW-DF2": -10.61, "RPBE+D3(0)": -10.01}, "top_over_an_adatom_on_the_perfect_sheet_eV": {"r²SCAN+rVV10": -6.18, "HSE06+D3(BJ)": -6.6, "rev-vdW-DF2": -6.32, "RPBE+D3(0)": -5.62}}, "agreement": {"barrier_from_above": "The 4 functionals span 0.13 eV (3% of r²SCAN+rVV10's value), and agree on the sign.", "binding_energy": "The 4 functionals span 0.91 eV (9% of r²SCAN+rVV10's value), and agree on the sign.", "top_over_the_free_atom": "The 4 functionals span 1.01 eV (16% of r²SCAN+rVV10's value), and agree on the sign."}, "the_guest's_vibrations_per_cm": {"about": "Harmonic, and negative where imaginary. The sheet is held still, so the top's lowest, which is taken as the one along the path, can be real. Those under about 100, or 200 for H, are within the noise.", "at_the_landing_from_above": [504, 522, 522], "at_the_top": [-499, 697, 697]}, "what_zero_point_energy_would_add_to_the_barrier_eV": -0.01, "rates": {"about": "Passages a second of an atom at the upper landing, by harmonic transition-state theory with no tunnelling: the prefactor times exp(−barrier/kT). The prefactor has only the guest's own vibrations and zero-point energy, with the sheet held still and soft or imaginary modes taken as at least 50 cm⁻¹, so it's rough, by a factor of ten or more. It leaves out getting away on the far side, and the atom's leaving, pairing or etching the sheet by easier ways.", "at_25_C": {"log10_of_the_prefactor_per_s": 12.9, "log10_of_the_rate_per_s": {"r²SCAN+rVV10": -59.0, "HSE06+D3(BJ)": -59.6, "rev-vdW-DF2": -59.6, "RPBE+D3(0)": -61.2}, "spread_in_decades": 2.2}, "at_400_C": {"log10_of_the_prefactor_per_s": 12.9, "log10_of_the_rate_per_s": {"r²SCAN+rVV10": -18.9, "HSE06+D3(BJ)": -19.2, "rev-vdW-DF2": -19.2, "RPBE+D3(0)": -19.9}, "spread_in_decades": 1.0}}, "landing_from_above": {"height_A": 0.95, "nearest_neighbours_A": {"N": [1.71, 1.71, 1.71]}, "moment_in_the_guest's_paw_sphere_muB": 0.0, "guest_bader_charge_e": 2.09, "largest_move_of_a_sheet_atom_A": 0.72, "cell_moment_muB": 0, "gap_between_the_cells_levels_at_Γ_eV": {"r²SCAN+rVV10": 4.36, "HSE06+D3(BJ)": 4.87}}, "top_of_the_path": {"height_A": -0.13, "nearest_neighbours_A": {"N": [1.65, 1.65, 1.65]}, "moment_in_the_guest's_paw_sphere_muB": 0.05, "guest_bader_charge_e": 2.1, "largest_move_of_a_sheet_atom_A": 0.82, "cell_moment_muB": 0, "gap_between_the_cells_levels_at_Γ_eV": {"r²SCAN+rVV10": 1.14, "HSE06+D3(BJ)": 1.65}, "energy_of_deforming_the_sheet_alone_eV": 0.52}, "path": {"about": "From above to below, in r²SCAN+rVV10 on the quicker settings. Energies count from the landing from above, and the images' include the smearing's entropy. Images are only roughly relaxed, on springs, and can lie a few per cent over a saddle. Of two humps in a hop that mirror each other only one was climbed.", "steps": [{"minimum_eV": 0.0, "height_A": 0.95, "nearest_neighbours_A": {"N": [1.71, 1.71, 1.71]}}, {"hop": "climbed", "top_eV": 4.18, "images_height_A": [0.95, 0.64, -0.13, -0.22, -0.68, -0.95], "images_eV": [0.0, 0.39, 4.18, 1.7, 0.32, 0.0], "images_cell_moment_muB": [0.0, 0.0, 0.0, 0.0, 0.0, 0.0]}, {"minimum_eV": 0.0, "height_A": -0.95, "nearest_neighbours_A": {"N": [1.71, 1.71, 1.71]}}], "crosses_this_far_from_the_axis_A": 0.0}, "structures": {"about": "Cartesian positions in Å, from r²SCAN+rVV10, of the guest and then of 24 of the sheet's atoms about its way.", "cell": [[14.99, 0.0, 0.0], [-7.495, 12.982, 0.0], [0.0, 0.0, 14.0]], "empty": ["N 1.34 -0.77 -0.01", "B -1.26 2.15 0.11", "N 0.02 1.58 0.28", "N -1.25 3.61 0.11", "B 1.22 -2.18 0.00", "N 2.49 -2.88 0.02", "B 2.49 0.03 -0.01", "N 3.75 -0.72 -0.02", "B 1.28 2.18 0.11", "N 2.52 1.46 0.01", "B 0.00 4.33 0.10", "N 1.26 3.63 0.10", "B 3.74 -2.16 0.00", "B 3.76 2.18 -0.01", "N -3.75 -0.73 -0.11", "B -3.75 -2.17 -0.10", "N -2.51 -2.90 -0.10", "B -2.50 0.01 -0.12", "N -1.36 -0.81 -0.30", "B -3.75 2.16 0.00", "N -2.50 1.44 -0.01", "B 0.00 -4.34 0.01", "B -1.25 -2.20 -0.12", "N -0.01 -2.91 -0.02"], "landing_from_above": ["P 0.00 0.00 1.22", "N 1.31 -0.75 0.42", "B -1.26 2.18 0.23", "N 0.00 1.51 0.42", "N -1.25 3.61 0.02", "B 1.26 -2.18 0.23", "N 2.50 -2.89 0.02", "B 2.52 0.00 0.23", "N 3.75 -0.72 0.02", "B 1.26 2.18 0.23", "N 2.50 1.45 0.25", "B 0.00 4.33 -0.03", "N 1.25 3.61 0.02", "B 3.75 -2.16 -0.03", "B 3.75 2.16 0.09", "N -3.75 -0.72 0.02", "B -3.75 -2.16 -0.03", "N -2.50 -2.89 0.02", "B -2.52 0.00 0.23", "N -1.31 -0.75 0.42", "B -3.75 2.16 0.08", "N -2.50 1.45 0.25", "B 0.00 -4.33 0.08", "B -1.26 -2.18 0.23", "N 0.00 -2.89 0.24"], "top_of_the_path": ["P 0.00 0.00 -0.47", "N 1.42 -0.82 -0.54", "B -1.28 2.24 -0.31", "N 0.00 1.64 -0.54", "N -1.26 3.65 -0.10", "B 1.30 -2.23 -0.30", "N 2.53 -2.92 -0.09", "B 2.58 -0.01 -0.30", "N 3.79 -0.73 -0.09", "B 1.28 2.24 -0.30", "N 2.50 1.45 -0.24", "B 0.00 4.35 -0.03", "N 1.26 3.65 -0.09", "B 3.77 -2.18 -0.02", "B 3.75 2.16 -0.06", "N -3.79 -0.73 -0.11", "B -3.77 -2.18 -0.03", "N -2.53 -2.92 -0.09", "B -2.58 -0.01 -0.31", "N -1.42 -0.82 -0.54", "B -3.75 2.17 -0.08", "N -2.50 1.45 -0.26", "B 0.00 -4.33 -0.05", "B -1.30 -2.23 -0.30", "N 0.00 -2.89 -0.24"]}, "run_times": ["r²SCAN+rVV10 relaxations of the perfect sheet's unit in VASP, at eight lattice constants (2 atoms): 412 s on 8 vCPUs (AMD EPYC).", "r²SCAN+rVV10 relaxation in VASP, with any trials of other spin states, 4 runs (71 to 72 atoms): 1,401 to 6,865 s each on 16 vCPUs (AMD EPYC, Intel Xeon).", "a search for resting places and paths, by the learned potential PET-MAD-S 1.6 (72 atoms): 451 s on 8 vCPUs (AMD EPYC).", "r²SCAN+rVV10 relaxation of one image across its path, in VASP, 5 runs (72 atoms): 432 to 2,002 s each on 16 vCPUs (AMD EPYC, Intel Xeon).", "r²SCAN+rVV10 search for a saddle in VASP, with the guest's vibrations and any trials of other spin states there, 2 runs (72 atoms): 2,081 to 2,935 s each on 16 vCPUs (AMD EPYC, Intel Xeon).", "single points in VASP, with any trials of other spin states, by r²SCAN+rVV10, rev-vdW-DF2, RPBE+D3(0), 3 runs (71 to 72 atoms): 1,024 to 3,770 s each on 16 vCPUs (AMD EPYC, Intel Xeon).", "single points in VASP, with any trials of other spin states, by r²SCAN+rVV10, HSE06+D3(BJ), 3 runs (71 to 72 atoms): 732 to 1,772 s each on 32 vCPUs (AMD EPYC, Intel Xeon).", "single points in VASP, with any trials of other spin states, by r²SCAN+rVV10 (71 atoms): 1,611 s on 16 vCPUs (AMD EPYC).", "the guest's vibrations by finite differences, in r²SCAN+rVV10, in VASP (72 atoms): 551 s on 16 vCPUs (AMD EPYC).", "single points in VASP, with any trials of other spin states, by r²SCAN+rVV10, rev-vdW-DF2, RPBE+D3(0) (1 atoms): 434 s on 8 vCPUs (AMD EPYC).", "single points in VASP, with any trials of other spin states, by r²SCAN+rVV10, HSE06+D3(BJ) (1 atoms): 282 s on 8 vCPUs (AMD EPYC).", "single points in VASP, with any trials of other spin states, by r²SCAN+rVV10 (1 atoms): 112 s on 8 vCPUs (AMD EPYC)."]}